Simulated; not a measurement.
{"material": "amorphous HfAl₂O₅", "defect": "B in place of Al", "method": "These results are calculated by density functional theory, in the hybrid HSE06 unless a key names another functional. The film is modelled by 6 periodic cells, with no surface, which were chosen from 8 for a low energy and a wide gap. First the learned potential PET-MAD-S 1.6 quenched them from the melt at about 70 K/ps, with springs to keep hot anions from pairing. r²SCAN then aged each by keeping whichever of over 100 local disturbances lowered it, and r²SCAN+rVV10 relaxed it to zero stress. Plain r²SCAN then relaxed its atoms once more. Each site is a random Al atom of a cell. The film only relaxes about the defect, and isn't melted or annealed with it, so an impurity that was there during growth may be bonded otherwise. Our plane-wave PAW DFT code relaxed each charge at fixed volume and spin, first in r²SCAN (500 eV) from distorted starts and from the neighbouring charges' structures, and then in HSE06 (450 eV) from the best of those, at the k-point (¼, ¼, ¼), with Γ too for the band edges. Spin–orbit coupling and zero-point motion are left out. Charged cells have Kumagai and Oba's correction, and vertical levels that of Gake et al., both in our own code, with the film's dielectric constants from perturbation theory in r²SCAN, at Γ in one to three of its cells.", "known_error": "In our tests, mostly on vacancies, H and main-group guests in oxides and nitrides, a site's thermodynamic level in HSE06 moved by 0.05 eV in VASP at the same structures (root mean square), by 0.2 in a cell four times as large, and by 0.2 with 60% more starts, which moved a mean of six sites by 0.1. Most hardly moved, and a few by 1 eV or more. Those starts moved HSE06's vertical levels by 0.4 eV, and formation energies in both HSE06 and r²SCAN by 0.2, apart from two sites in Si₃N₄. Where we compared them, HSE06's gaps of such cells lay from about 1.5 eV under measured ones (SiO₂ and AlN) to about 1 over (Nb₂O₅), so whether a level near an edge is in a real film's gap isn't settled.", "check_against_measurements": "In HSE06, eleven vertical levels in amorphous oxides were 0.9 eV from measured absorption, photoemission and detrapping energies (root mean square), which misses our bar of 0.6, though an absorption also has the attraction that these leave out. The error in a change was 1.2 eV, against 2.1 for predicting none. HSE06's thermodynamic levels in two silicate glasses failed against redox potentials in melts: under 80% of pairs were in order, and changes were worse than predicting none. A melt compensates each charge and these cells don't, and the errors follow the defect's charge, by about 1 eV for each unit.", "definitions": "A level is the Fermi level at which two relaxed charges are equal in energy, whatever barrier lies between them. A vertical level keeps the atoms of its first charge, and has no attraction between electron and hole. Each method's edges are its own highest filled and lowest empty levels of the same cell with nothing added. They can be tail states, and they and the film's own traps can lie on the miscoordinated atoms that a fast quench leaves. U is the level at which a charge gains an electron less that at which it loses one. It is given only at sites where every carrier is on or beside the defect, and the spin on the B changes in both steps with no bond between anions made or broken, so its mean needn't be the difference of the mean levels. A carrier counts as spread if under about half of it lies in a sphere of 15 atoms' volume. So small a cell can't hold a shallow, hydrogen-like state. A state with no unpaired electron is spin-restricted. Each method has its own state of each charge, which is the lowest that it found, except that one with a spread carrier has to be 0.7 eV lower to count, and one with a carrier trapped elsewhere 0.5 eV. Charges that weren't tried can be lower, as the film itself can trap further carriers. A bond is any contact within 0.45 Å of the covalent radii's sum that no third atom bridges at over 80°. Formation energies have the Fermi level at the method's own valence edge, and exchange atoms with α-rhombohedral B and fcc Al. They leave out what the glass itself gained, where undoing the defect shows a gain. If the B held all the change, its formal valence would be the charge plus 3.", "charges_tried": ["+1", "0", "−1"], "sites": 6, "levels": [{"charges": "+1/0", "above_valence_edge_in_hse06_ev": {"mean": 0.77, "standard_deviation": 0.24, "sites": 6}, "below_conduction_edge_in_hse06_ev": {"mean": 4.96, "standard_deviation": 0.32, "sites": 6}, "above_valence_edge_by_site_in_hse06_ev": [0.83, 0.76, 0.45, 0.57, 0.89, 1.12], "above_valence_edge_where_all_carriers_are_on_or_beside_the_defect_in_hse06_ev": {"mean": 0.64, "standard_deviation": 0.27, "sites": 2}, "above_valence_edge_in_r2scan_ev": {"mean": 0.1, "standard_deviation": 0.2, "sites": 6}, "notes_on_hse06": ["At 4 of the 6 sites a carrier lies mainly on the film's atoms beyond the defect's first neighbours at charge +1, in a trap that the film has anyway or that the defect made.", "At 2 of the 6 sites the spin changes on the atoms beside the B, and hardly on the B itself."]}, {"charges": "0/−1", "above_valence_edge_in_hse06_ev": {"mean": 5.25, "standard_deviation": 0.17, "sites": 6}, "below_conduction_edge_in_hse06_ev": {"mean": 0.48, "standard_deviation": 0.18, "sites": 6}, "above_valence_edge_by_site_in_hse06_ev": [5.26, 5.34, 5.16, 5.19, 5.53, 5.02], "above_valence_edge_where_all_carriers_are_on_or_beside_the_defect_in_hse06_ev": {"mean": 5.53, "sites": 1}, "above_valence_edge_in_r2scan_ev": {"mean": 4.35, "standard_deviation": 0.13, "sites": 6}, "notes_on_hse06": ["At 5 of the 6 sites a carrier lies mainly on the film's atoms beyond the defect's first neighbours at charge −1, in a trap that the film has anyway or that the defect made."]}], "vertical_levels": [{"from_charge": "+1", "to_charge": "0", "above_valence_edge_in_hse06_ev": {"mean": 2.47, "standard_deviation": 0.32, "sites": 2}, "below_conduction_edge_in_hse06_ev": {"mean": 3.39, "standard_deviation": 0.14, "sites": 2}, "above_valence_edge_by_site_in_hse06_ev": [2.69, null, 2.24, null, null, null], "notes_on_hse06": ["At 4 of the 6 sites there is no value, as a carrier lay away from the defect, the orbital nearest the gap wasn't the defect's, the changed state wasn't found on it, or a calculation failed. The mean leaves such sites out."]}, {"from_charge": "−1", "to_charge": "0", "above_valence_edge_in_hse06_ev": {"mean": 3.07, "sites": 1}, "below_conduction_edge_in_hse06_ev": {"mean": 2.67, "sites": 1}, "above_valence_edge_by_site_in_hse06_ev": [null, null, null, null, 3.07, null], "notes_on_hse06": ["At 5 of the 6 sites there is no value, as a carrier lay away from the defect, the orbital nearest the gap wasn't the defect's, the changed state wasn't found on it, or a calculation failed. The mean leaves such sites out."]}], "states_in_hse06": [{"charge": "+1", "sites_by_where_its_carriers_lie": {"some trapped elsewhere in the film": 4, "on or beside the defect": 2}, "sites_where_it_is_the_lowest_of_the_charges_tried_somewhere_in_the_gap": 6, "sites_by_unpaired_electrons": {"1": 6}, "sites_by_element_with_most_spin": {"O": 6}, "the_guests_spin_and_bonds_are_of": "the 2 of these sites with no carrier elsewhere", "spin_on_the_added_B_where_the_state_has_unpaired_electrons": {"mean": -0.01, "standard_deviation": 0.01, "sites": 2}, "bonds_of_the_added_B": {"O": {"mean_number": 4.0, "mean_length_angstrom": 1.47}}, "formation_energy_in_r2scan_ev": {"mean": 1.82, "standard_deviation": 0.46, "sites": 6}}, {"charge": "0", "sites_where_it_is_the_lowest_of_the_charges_tried_somewhere_in_the_gap": 6, "sites_by_unpaired_electrons": {"0": 6}, "bonds_of_the_added_B": {"O": {"mean_number": 3.5, "mean_length_angstrom": 1.44}}, "formation_energy_in_r2scan_ev": {"mean": 1.93, "standard_deviation": 0.5, "sites": 6}}, {"charge": "−1", "sites_by_where_its_carriers_lie": {"some trapped elsewhere in the film": 5, "on or beside the defect": 1}, "sites_where_it_is_the_lowest_of_the_charges_tried_somewhere_in_the_gap": 6, "sites_by_unpaired_electrons": {"1": 6}, "sites_by_element_with_most_spin": {"Hf": 5, "B": 1}, "the_guests_spin_and_bonds_are_of": "the 1 of these sites with no carrier elsewhere", "spin_on_the_added_B_where_the_state_has_unpaired_electrons": {"mean": 0.63, "sites": 1}, "bonds_of_the_added_B": {"O": {"mean_number": 3.0, "mean_length_angstrom": 1.48}}, "formation_energy_in_r2scan_ev": {"mean": 6.28, "standard_deviation": 0.6, "sites": 6}}], "film": {"cells": 6, "atoms_in_a_cell": {"Al": 28, "Hf": 14, "O": 70}, "atoms_of_all_its_cells_by_number_of_bonds_in_r2scan": {"Al": {"4": 67, "5": 84, "6": 17}, "Hf": {"5": 4, "6": 35, "7": 39, "8": 6}, "O": {"2": 12, "3": 315, "4": 93}}, "density_in_r2scan_rvv10_g_per_cm3": 5.79, "static_dielectric_constant_in_r2scan": 13.41, "electronic_dielectric_constant_in_r2scan": 3.41, "gap_in_hse06_ev": 5.73, "gap_in_r2scan_ev": 4.59, "cells_found_to_trap_one_hole_stably_with_nothing_added_in_hse06": "6 of 6", "level_of_that_hole_above_valence_edge_in_hse06_ev": {"mean": 0.83, "standard_deviation": 0.22, "sites": 6}, "cells_found_to_trap_one_electron_stably_with_nothing_added_in_hse06": "6 of 6", "level_of_that_electron_above_valence_edge_in_hse06_ev": {"mean": 5.22, "standard_deviation": 0.3, "sites": 6}}, "run_times": ["a batch of r²SCAN relaxations in our DFT code, 86 runs (112 atoms): 14 to 1,313 s each on 16 vCPUs (AMD EPYC, Intel Xeon).", "a batch of r²SCAN single points in our DFT code, 6 runs (112 atoms): 10 to 14 s each on 16 vCPUs (AMD EPYC).", "a batch of HSE06 relaxations in our DFT code, 34 runs (112 atoms): 94 to 2,395 s each on 16 vCPUs (AMD EPYC).", "a batch of HSE06 single points in our DFT code, 9 runs (112 atoms): 27 to 91 s each on 16 vCPUs (AMD EPYC)."]}